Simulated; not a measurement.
{"formula": "ScHfRh2", "space_group": "P4/mmm", "property": "electric field gradients and quadrupole couplings", "method": {"name": "r²SCAN", "program": "dft", "known_error": "In our tests on 74 crystals, 83 quadrupole couplings of various elements lay typically 10% from the measured ones, and within 25% four times in five, though small ones can be far off."}, "notes": ["The gradients are for atoms at rest. Vzz is the tensor's principal value of largest size. A coupling is the size of eQVzz/h, for the isotope's tabulated quadrupole moment Q (Stone, IAEA, INDC(NDS)-0833, 2021).", "Spin–orbit coupling is left out, which can move the gradients at and beside Hf. In our tests it moved some heavy elements' by next to nothing, and Bi's in Bi₂Se₃ by over half."], "caution": "Some of these results are doubtful; see the notes after them.", "values": {"sites": {"Sc": {"Vzz_1e21_V_per_m2": -0.43, "asymmetry": 0.0, "Vzz_axis": "along c", "isotope": "45Sc", "quadrupole_coupling_size_MHz": 2.28, "highest_NQR_line_MHz": 0.488}, "Hf": {"Vzz_1e21_V_per_m2": null}, "Rh": {"Vzz_1e21_V_per_m2": 0.17, "asymmetry": 0.0}}}, "structure": {"cell": {"a": 3.221, "c": 6.552}, "sites": [["Sc", "1a", 0, 0, 0], ["Hf", "1b", 0, 0, 0.5], ["Rh", "2h", 0.5, 0.5, 0.2561]], "relaxed_in": "r²SCAN", "starting_structure": "a calculated one from the Alexandria database"}, "ground_state": {"method": "r²SCAN", "program": "dft", "energy_above_hull_meV_per_atom": 20, "magnetic_order": "none"}, "notes_on_the_results": {"notes": ["In 10²¹ V/m², Vzz comes out as −0.19 (asymmetry 0.00) at Hf. That isn't given as a value, since it changes much with the k-points.", "At Rh, a coarser mesh of k-points may change the gradient by up to a quarter, or by 0.04 × 10²¹ V/m² where it is small."]}, "run_times": {"this_property": ["r²SCAN single point with electric field gradients (4 atoms, 14,872 k-points): 16 s on 16 vCPUs (AMD EPYC).", "r²SCAN single point with electric field gradients (4 atoms, 5,776 k-points): 17 s on 4 vCPUs (AMD EPYC).", "Together these used 5.4 vCPU-minutes."]}}